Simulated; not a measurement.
{"formula": "Y3Rh2Sn3", "space_group": "P-62m", "property": "plasma frequency and Fermi velocity", "method": {"name": "r²SCAN", "program": "The DFT code and BoltzTraP2 26.3.1", "known_error": "In our tests on 28 metals, its plasma frequencies missed the measured ones by 13% in the median and were mostly too high, most of all in the magnets Fe and FeSn, at 1.7 and 2.6 times the measured."}, "notes": ["BoltzTraP2 interpolated the bands from 247 irreducible k-points. The sums over the Fermi surface are at 300 K, without spin–orbit coupling. The plasma frequency is Drude's, unscreened. All electrons are taken to have one mean free path λ, which isn't calculated. Correlations that make electrons heavier are left out."], "caution": "The crystal's structure or ground state is in some doubt; see the notes after the results.", "structure": {"cell": {"a": 7.556, "c": 3.696}, "sites": [["Y", "3f", 0.4069, 0, 0], ["Rh", "2d", "1/3", "2/3", 0.5], ["Sn", "3g", 0.7465, 0, 0.5]], "relaxed_in": "r²SCAN", "starting_structure": "a calculated one from the Alexandria database"}, "values": {"plasma_frequency_eV": 4.08, "rms_fermi_velocity_1e5_m_per_s": 4.93, "resistivity_times_mean_free_path_1e-16_ohm_m2": 16.8, "lowest_plasma_frequency_eV": 3.3, "highest_plasma_frequency_eV": 5.3, "resistivity_times_mean_free_path_along_best_axis_1e-16_ohm_m2": 10.6, "resistivity_times_mean_free_path_along_worst_axis_1e-16_ohm_m2": 23.8}, "ground_state": {"method": "r²SCAN", "program": "dft", "energy_above_hull_meV_per_atom": 85, "magnetic_order": "none"}, "notes_on_the_results": {"notes": ["The plasma frequency is 3.30 eV in the ab plane and 5.30 along c, with a root mean square of 4.08. On their own k-mesh, these sums have 0.60 states per eV and atom at the Fermi level.", "The resistivity times λ is 23.8 × 10⁻¹⁶ Ω m² in the ab plane and 10.6 along c, with a harmonic mean of 16.8.", "The remaining notes are on the crystal's structure and ground state.", "Another structure of this formula, one built by analogy with a form of Y₃Rh₂Si₃, in space group Cmcm, lies 80 meV per atom below the crystal."]}, "run_times": {"this_property": ["r²SCAN single point with band energies, 2 runs (8 atoms, 297 k-points): 40 s (bands at 49 k-points) and 58 s (bands at 120 k-points) on 4 vCPUs (Intel Xeon).", "r²SCAN single point with band energies, 3 runs (8 atoms, 297 k-points): from 12 s (bands at 247 k-points) to 39 s (bands at 320 k-points) on 16 vCPUs (Intel Xeon), summing to 79 s.", "BoltzTraP2, band interpolation and Boltzmann transport, 3 runs (8 atoms): from 7 s (8 bands, 120 irreducible k-points) to 9 s (8 bands, 247 irreducible k-points) on 4 vCPUs (AMD EPYC), summing to 24 s.", "Together these used 29 vCPU-minutes."]}}